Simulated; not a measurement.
{"formula": "In4Te3", "space_group": "Pnnm", "property": "electric field gradients and quadrupole couplings", "method": {"name": "r²SCAN+rVV10", "program": "dft", "known_error": "In our tests on 74 crystals, 83 quadrupole couplings of various elements lay typically 10% from the measured ones, and within 25% four times in five, though small ones can be far off."}, "notes": ["The gradients are for atoms at rest. Vzz is the tensor's principal value of largest size. A coupling is the size of eQVzz/h, for the isotope's tabulated quadrupole moment Q (Stone, IAEA, INDC(NDS)-0833, 2021). A site's number counts its element's sites in the structure's order.", "Spin–orbit coupling is left out, which can move the gradients at and beside In and Te. In our tests it moved some heavy elements' by next to nothing, and Bi's in Bi₂Se₃ by over half.", "The remaining notes are on the crystal's structure and ground state.", "The ground state's band edges weren't searched for again with spin–orbit coupling, so its gap with that may be too wide. The ground state's two gaps alone don't show whether spin–orbit coupling has inverted the bands."], "caution": "The crystal's structure or ground state is in some doubt; see the notes after the results.", "structure": {"cell": {"a": 12.839, "b": 15.715, "c": 4.454}, "sites": [["In", "4g", 0.0257, 0.1852, 0], ["In", "4g", 0.1064, 0.4293, 0], ["In", "4g", 0.1455, 0.0376, 0], ["In", "4g", 0.1554, 0.7145, 0], ["Te", "4g", 0.3525, 0.4241, 0], ["Te", "4g", 0.3598, 0.0961, 0], ["Te", "4g", 0.3628, 0.7759, 0]], "relaxed_in": "r²SCAN+rVV10", "starting_structure": "a measured one from the Crystallography Open Database"}, "values": {"sites": {"In1": {"Vzz_1e21_V_per_m2": -24.9, "asymmetry": 0.05, "Vzz_axis": "towards a neighbouring In", "isotope": "115In", "quadrupole_coupling_size_MHz": 465, "highest_NQR_line_MHz": 77.5}, "In2": {"Vzz_1e21_V_per_m2": -7.01, "asymmetry": 0.17, "Vzz_axis": "at 16° to its shortest bond (to Te)", "isotope": "115In", "quadrupole_coupling_size_MHz": 131, "highest_NQR_line_MHz": 21.7}, "In3": {"Vzz_1e21_V_per_m2": -11.2, "asymmetry": 0.39, "Vzz_axis": "towards a neighbouring In", "isotope": "115In", "quadrupole_coupling_size_MHz": 208, "highest_NQR_line_MHz": 34.3}, "In4": {"Vzz_1e21_V_per_m2": -12.9, "asymmetry": 0.19, "Vzz_axis": "towards a neighbouring In", "isotope": "115In", "quadrupole_coupling_size_MHz": 241, "highest_NQR_line_MHz": 40.1}, "Te1": {"Vzz_1e21_V_per_m2": -21.0, "asymmetry": 0.79}, "Te2": {"Vzz_1e21_V_per_m2": -10.3, "asymmetry": 0.47}, "Te3": {"Vzz_1e21_V_per_m2": 13.4, "asymmetry": 0.61}}}, "ground_state": {"method": "r²SCAN+rVV10", "program": "dft", "energy_above_hull_meV_per_atom": 0, "magnetic_order": "none"}, "notes_on_the_results": {"notes": ["By Löwdin's projections, In1's p orbital along the axis of Vzz holds 0.82 electrons, and the two across it 0.49 each on average; In3's p orbital along the axis of Vzz holds 0.68 electrons, and the two across it 0.53 each on average; In4's p orbital along the axis of Vzz holds 0.69 electrons, and the two across it 0.52 each on average. These counts move charge from anions to cations, so they compare only between sites with like neighbours, and to about 0.03 electron. They can explain a change of tens of percent in a gradient, but no smaller one.", "The remaining notes are on the crystal's structure and ground state.", "In r²SCAN+rVV10, a gap as narrow as this crystal's is often half the real one, or less."]}, "run_times": {"this_property": ["r²SCAN+rVV10 single point with electric field gradients (28 atoms, 60 k-points): 34 s on 16 vCPUs (AMD EPYC).", "r²SCAN+rVV10 single point (28 atoms, 60 k-points): 38 s on 16 vCPUs (AMD EPYC).", "Together these used 19 vCPU-minutes."]}}